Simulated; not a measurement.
{"formula": "Na2HgO2", "space_group": "I4/mmm", "property": "Seebeck coefficient against doping and temperature", "of": {"carriers": "holes"}, "method": {"name": "Boltzmann equation at a constant relaxation time, on r²SCAN's bands with spin–orbit coupling", "program": "The DFT code and BoltzTraP2 26.3.1", "known_error": "In our only tests with gaps over 1 eV in r²SCAN, on three oxides and TiCoSb, whose gaps reach 2.2 eV, it fell short of all 14 measured coefficients, typically by a third."}, "notes": ["BoltzTraP2 interpolated the bands from 290 k-points that symmetry leaves distinct, and misses further points near the edges by about 1 meV.", "Each mass is that of one parabolic band with as many holes and the same conductivity or Seebeck coefficient.", "The values without an axis are for grains of all orientations side by side.", "While one sign of carrier conducts, the coefficient depends on how the relaxation time changes with energy, and not on its length. The second set of values has scattering in proportion to the density of states, which in doped crystals missed measurements by more, nearly always falling short, and sometimes had the wrong sign.", "Doping only moves the Fermi level in the static crystal's bands, which is crude at 10²¹ per cm³. Phonon drag and polarons are left out, and whether the crystal can be so doped or so heated isn't calculated.", "The remaining notes are on the crystal's structure and ground state.", "The gap in r²SCAN is typically 20 to 30% too narrow, by our tests."], "caution": "Some of these results are doubtful; see the notes after them.", "structure": {"cell": {"a": 3.388, "c": 13.296}, "sites": [["Na", "4e", 0, 0, 0.3229], ["Hg", "2a", 0, 0, 0], ["O", "4e", 0, 0, 0.1487]], "relaxed_in": "r²SCAN", "starting_structure": "a measured one from the Crystallography Open Database"}, "values": {"net_doping_per_cm3": [1e+18, 1e+19, 1e+20, 1e+21], "seebeck_coefficient_microvolt_per_K": {"300 K": [702, 505, 318, 171], "600 K": [829, 631, 434, 244], "900 K": [869, 670, 472, 275]}, "seebeck_coefficient_with_scattering_by_density_of_states_microvolt_per_K": {"300 K": [562, 365, 181, 67], "600 K": [728, 530, 337, 176], "900 K": [820, 622, 425, 244]}, "seebeck_coefficient_by_axis_microvolt_per_K": {"a": {"300 K": [711, 514, 329, 186], "600 K": [845, 647, 450, 258], "900 K": [881, 682, 484, 286]}, "c": {"300 K": [681, 484, 293, 130], "600 K": [775, 577, 379, 186], "900 K": [812, 613, 415, 218]}}, "conductivity_over_relaxation_time_1e18_per_ohm_m_s": {"300 K": [0.0087, 0.087, 0.84, 7.6], "600 K": [0.007, 0.07, 0.7, 6.7], "900 K": [0.0063, 0.063, 0.63, 6.1]}, "conductivity_over_relaxation_time_by_axis_1e18_per_ohm_m_s": {"a": {"300 K": [0.0089, 0.089, 0.87, 8.2], "600 K": [0.0082, 0.082, 0.81, 8.1], "900 K": [0.0078, 0.078, 0.78, 7.7]}, "c": {"300 K": [0.0082, 0.081, 0.79, 6.4], "600 K": [0.0048, 0.048, 0.47, 4.1], "900 K": [0.0033, 0.033, 0.32, 3.0]}}, "fermi_level_below_the_valence_band_top_eV": {"300 K": [-0.13, -0.07, -0.01, 0.07], "600 K": [-0.35, -0.23, -0.11, 0.02], "900 K": [-0.58, -0.4, -0.23, -0.04]}, "conductivity_mass_in_electron_masses": {"300 K": [3.2, 3.3, 3.3, 3.7], "600 K": [4.0, 4.0, 4.0, 4.2], "900 K": [4.5, 4.5, 4.5, 4.6]}, "seebeck_mass_in_electron_masses": {"300 K": [5.0, 5.1, 5.5, 7.4], "600 K": [6.7, 6.7, 6.8, 6.9], "900 K": [6.1, 6.1, 6.1, 6.0]}, "highest_power_factor_over_relaxation_time_1e10_W_per_m_K2_s": {"300 K": 22, "600 K": 40, "900 K": 47}, "doping_at_that_power_factor_per_cm3": {"300 K": 1e+21, "600 K": 1e+21, "900 K": 1e+21}, "seebeck_coefficient_at_that_power_factor_microvolt_per_K": {"300 K": 171, "600 K": 244, "900 K": 275}, "gap_of_these_bands_eV": 2.0}, "ground_state": {"method": "r²SCAN", "program": "dft", "energy_above_hull_meV_per_atom": 0, "magnetic_order": "none"}, "notes_on_the_results": {"notes": ["The bands have a gap of 2.00 eV, against a gap of 2.09 eV without spin–orbit coupling.", "Within 0.3 eV of their top, the valence bands have maxima at the zone-boundary point k = (0, 0, 1) (one valley) and at the zone-boundary point k = (0, 0, 1) (one valley, 0.11 eV lower). Here k is in the reciprocal axes of the conventional cell. Valleys with a barrier of under 15 meV between them count as one.", "The highest power factor is sought among the dopings of 10¹⁷ to 10²¹ per cm³ that give the coefficient the carriers' own sign, and leave the Fermi level within 0.5 eV of the gap. At 300, 600 and 900 K it is still rising at one of those limits.", "The remaining notes are on the crystal's structure and ground state.", "Learned potentials relaxed some other structures of this formula and put them higher, and DFT didn't calculate them, so one may still be lower."]}, "run_times": {"this_property": ["r²SCAN+SOC single point with band energies (5 atoms, 147 k-points, bands at 60 k-points): 13 s on 4 vCPUs (AMD EPYC).", "r²SCAN+SOC single point with band energies, 2 runs (5 atoms, 147 k-points): 8 s (bands at 147 k-points) and 8 s (bands at 123 k-points) on 16 vCPUs (AMD EPYC).", "BoltzTraP2, band interpolation and Boltzmann transport (5 atoms, 5 bands, 290 irreducible k-points): 6 s on 4 vCPUs (AMD EPYC).", "BoltzTraP2, band interpolation and search for valleys (5 atoms, 5 bands, 290 irreducible k-points): 4 s on 4 vCPUs (AMD EPYC).", "Together these used 5.8 vCPU-minutes."]}}